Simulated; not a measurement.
{"formula": "AgCuAl2O4", "space_group": "P-6m2", "property": "point defect", "of": {"defect": "Sr on Ag's site"}, "method": {"name": "r²SCAN supercell at one k-point, searched from several starting structures in PBEsol, corrected for its size, and set against HSE06's band edges", "program": "VASP 6.6.1, with our DFT code for the band edges and the permittivity, and pydefect 0.10.1 for the correction", "known_error": "Twenty donors' levels were 0.15 eV from measured ones on average, but the seven deeper than 0.1 eV were 0.4 off and the worst 1.4; formation energies were 0.5 eV off for Schottky and Frenkel pairs, nearly all in halides, and a like calculation of neutral oxygen vacancies was 0.8 eV off."}, "notes": ["Charges from +1 to −1 were calculated, in a supercell of 96 atoms whose images lie 9.9 Å apart. There, at one mean-value k-point, away from Γ, VASP relaxed seven defect structures with PBEsol, and then, with r²SCAN, the best at each charge that the defect held. A relaxation stops, often at its first step in the second functional, once it is predicted to gain under 4 meV more in the first or 8 meV in the second, and that gain is counted. One that runs out of steps may have up to 50 meV left. The size correction (after Kumagai and Oba) uses a static permittivity of 7.4 to 10.7 by axis.", "O₂ is taken as no richer than at 1000 K and 1 bar, and all else is at 0 K.", "Only the nearest neighbours are listed, so longer bonds may be left out.", "The remaining notes are on the crystal's structure and ground state.", "r²SCAN binds monovalent Cu in oxides too weakly against divalent Cu and the metal, by about 0.1 eV for each Cu atom in our test against measurement. So it makes Cu₂O unstable against CuO and Cu, though the real one is stable.", "r²SCAN puts Cu's and Ag's filled d levels too high, so such a compound's gap is typically 0.8 to 1.5 eV too narrow, and can close."], "caution": "Some of these results are doubtful; see the notes after them.", "values": {"host_band_gap_eV": 2.34, "stable_charges": [1, 0], "further_charges_may_be_stable": true, "transition_levels": [{"charges": "+1/0", "above_valence_band_eV": null, "below_conduction_band_eV": null}], "formation_energy_with_fermi_level_at_valence_band_top_eV": {"+1": 2.86, "0": null}, "formation_energy_with_fermi_level_in_mid_gap_eV": 4.03, "growth_for_these_energies": {"favours_the_defect": "most", "chemical_potentials_from_elements_at_0_K_eV": {"Sr": -5.71, "Ag": 0.0}, "in_equilibrium_with": ["the phases into which the crystal would decompose, in its place", "elemental Ag", "solid CuO from the Materials Project", "solid CuAlO₂ from the Materials Project", "solid SrAl₁₂O₁₉ from the Materials Project"]}}, "structure": {"cell": {"a": 2.864, "c": 11.775}, "sites": [["Ag", "1a", 0, 0, 0], ["Cu", "1d", "1/3", "2/3", 0.5], ["Al", "2i", "2/3", "1/3", 0.2606], ["O", "2g", 0, 0, 0.1794], ["O", "2h", "1/3", "2/3", 0.3421]], "relaxed_in": "r²SCAN", "starting_structure": "a calculated one from the Open Quantum Materials Database"}, "ground_state": {"method": "r²SCAN", "program": "our DFT code", "energy_above_hull_meV_per_atom": 27, "magnetic_order": "none"}, "notes_on_the_results": {"notes": ["Aligned by the mean electrostatic potential, HSE06's valence-band top lies 0.83 eV below r²SCAN's, and its conduction-band bottom 0.20 eV above r²SCAN's, whose gap is 1.31 eV with the supercell's settings. Unless it is said below, a deep level stays put while those edges move, so its depth changes by that edge's shift.", "The level (+1/0) isn't settled: at a charge of 0, the search for a trapped electron found only one that has at most a quarter of its orbital on any one atom, and whose depth this method can't give. Such a carrier can still be a small polaron that one atom shares with its neighbours. By r²SCAN or r²SCAN+rVV10, with the self-interaction taken out, most that we examined had over two thirds of their orbital on seven atoms. It isn't known whether the defect can turn negative.", "At a charge of +1, it has 2 O at 2.26 Å, where Ag had 2 O at 2.11 Å.", "These energies put the crystal 27 meV per atom above its competing phases of other formulas, which is within the functional's error, so it is taken as level with them, which narrows the chemical potentials' range or fixes them.", "At a charge of −1 the extra electrons spread widely from each of the search's usual starting structures that settled in PBEsol, whose conduction band lies too low. So three distorted starting structures were relaxed again at a k-point where that band lies 0.32 eV higher. None gave a settled structure with those electrons localised in the gap. A DX centre isn't ruled out.", "These further numbers aren't settled. A state at a charge of 0 isn't counted, since a carrier might trap itself more deeply. If it is counted, then by r²SCAN's own states, at +1, 0 and −1, (+1/0) lies 0.06 eV below the conduction-band bottom. A carrier in a wide orbital is counted from its band edge there, and moves with it from r²SCAN to HSE06. The energy of an electron in a wide orbital depends on the cell. At its one k-point, the perfect crystal's lowest empty level lies 0.27 eV above the conduction-band bottom. At a charge of 0 the search for a trapped electron found one that is bound by 0.46 eV, but only 21% of it lies on its leading atom. The distortion that traps the electron costs 0.44 eV, so that its light would peak at 1.44 eV.", "These numbers aren't settled, and are only for information. With the Fermi level at the valence-band top, the formation energy came out at 5.08 eV or less at a charge of 0. A bound isn't a run's energy, but that of the next charge with a weakly bound carrier added.", "With the Fermi level at the valence-band top, the formation energy is 7.67 eV at a charge of −1. By these runs that charge is never stable, and in a larger cell the defect may not keep it."]}, "run_times": {"this_property": ["Our DFT code, r²SCAN single point (8 atoms, 128 k-points): 7 s on 4 vCPUs (AMD EPYC).", "Our DFT code, HSE06 single point with band energies (8 atoms, 300 k-points, bands at 4 k-points): 55 s on 16 vCPUs (AMD EPYC).", "Our DFT code, r²SCAN single point with band energies (8 atoms, 300 k-points, bands at 4 k-points): 6 s on 4 vCPUs (AMD EPYC).", "Our DFT code, r²SCAN DFPT Γ-point phonons, permittivity and Born charges with their ground state (8 atoms, 300 k-points, further k-points of its own for the field's response): 18 s on 16 vCPUs (AMD EPYC).", "pydefect, finite-size charge corrections, 10 runs: 2 to 4 s each on 4 vCPUs, summing to 27 s.", "Its runs, timed or not, include those on the perfect crystal, and any on an element, but not those behind its hull of competing phases."]}}